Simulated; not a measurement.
{"formula": "LaBr2", "space_group": "P6_3/mmc", "property": "orbital make-up of the electronic states", "method": {"name": "r²SCAN+rVV10, with Löwdin's projections of the states", "program": "our DFT code", "known_error": "In our tests on 61 crystals, our DFT code and VASP agreed within 0.05 eV on a centre and 1 point on a share nine times in ten, but another choice of orbitals often changes a share by 10 to 60% of itself, and typically moves a centre by 0.1 eV, or by 0.3 for an early metal's d and 0.7 for a metal's p."}, "notes": ["Our DFT code projects the states on free atoms' orbitals, made orthogonal by Löwdin's method, and our own script averages over energy, so counts and shares are approximate.", "A shell's centre is the mean energy of the middle 80% of its filled states, over all its element's atoms, and its marks are the means around their 10% and 90% points. Its count includes its share of the bonds, so a formally empty shell has one too.", "Energies are from the valence-band top, and states are counted down to −12 eV, or −17 for La 5d and Br 4p. A shell may have gaps between its marks, so its centre is a mean and needn't be a level. Weight in a distant band can pull a mark far out, and the centre too.", "The shares of the highest filled and the lowest empty state are means over any states that are degenerate with them. Those within 0.3 eV can differ, since a flatter band nearby can outweigh that state.", "The rest of the states lies in shells that aren't named, such as most elements' outer s, or in no orbital, as between the atoms. Most metals' empty p shells aren't projected on, so their neighbours' counts and shares take in part of that weight.", "The d shell of La is wide enough to take in part of the neighbours' states, so its weight in the filled states can be too high.", "The f shell of La is empty in the free atom, so its count is mixed in from other states, and its weight in the filled states depends much on the projection.", "r²SCAN puts the empty f levels of La too low, so their share of the lowest empty states can be too high.", "These states are calculated without spin–orbit coupling, which would split Br 4p.", "The remaining notes are on the crystal's structure and ground state.", "r²SCAN+rVV10 can choose the wrong magnetic order, or give one to a crystal that really has none."], "caution": "The crystal's structure or ground state is in some doubt; see the notes after the results.", "values": {"filled_shells": {"La 5d": {"electrons_per_atom": 1.9, "centre_eV": null, "lower_mark_eV": null, "upper_mark_eV": -0.2}, "La 4f": {"electrons_per_atom": 0.2, "centre_eV": -2.52, "lower_mark_eV": -4.8, "upper_mark_eV": -0.2}, "Br 4p": {"electrons_per_atom": 5.3, "centre_eV": -4.48, "lower_mark_eV": -5.4, "upper_mark_eV": -3.8}}, "shares_within_0.3_eV_of_the_valence_band_top_percent": {"La 5d": 70, "La 4f": 11, "Br 4p": 8, "the rest": 11}, "shares_within_0.3_eV_of_the_conduction_band_bottom_percent": {"La 5d": 79, "La 4f": 8, "Br 4p": 6, "the rest": 7}, "shares_of_the_highest_filled_state_percent": {"La 5d": 80, "La 4f": 12, "Br 4p": 2, "the rest": 6}, "shares_of_the_lowest_empty_state_percent": {"La 5d": 80, "Br 4p": 11, "La 4f": 1, "the rest": 8}}, "structure": {"cell": {"a": 4.094, "c": 13.86}, "sites": [["La", "2b", 0, 0, 0.25], ["Br", "4f", "1/3", "2/3", 0.1109]], "relaxed_in": "r²SCAN+rVV10", "starting_structure": "a measured one from the Crystallography Open Database"}, "ground_state": {"method": "r²SCAN+rVV10", "program": "our DFT code", "energy_above_hull_meV_per_atom": 19, "magnetic_order": "antiferromagnetic", "kind_of_order_is_decided_in_this_method": false}, "notes_on_the_results": {"notes": ["Part of La 5d lies far down, among the s bands, which pull its lower mark down to −9.5 eV, and can pull its centre too, which comes out at −3.16 eV, so neither is given as a value.", "The remaining notes are on the crystal's structure and ground state.", "The magnetic order is undecided, since the lowest states are too close to rank with confidence.", "The gap depends on the order: in r²SCAN+rVV10 and on the same k-points, another state, with a net moment of 1.0 μB per formula unit, has a gap that is 0.08 eV narrower.", "At its size, the gap in r²SCAN+rVV10 is typically 20 to 40% too narrow, by our tests, and can be under half the real one."]}, "run_times": {"this_property": ["Our DFT code, r²SCAN+rVV10 single point with density of states (6 atoms, 192 k-points, 1,024-point k-mesh for the density of states, spin-polarised): 26 s on 16 vCPUs (AMD EPYC)."]}}